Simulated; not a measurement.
{"formula": "Na3Ho2ErS6", "space_group": "C2/m", "property": "band gap", "method": {"name": "HSE06, without phonons or spin–orbit coupling", "program": "our DFT code", "known_error": "In our tests on six semiconductors with 4f electrons in the core, HSE06's gap was narrower than the measured one, mostly an edge of absorption, by 0.35 eV on average and by up to 0.6."}, "notes": ["HSE06's band edges were sought on its k-mesh, at points where the ground state's bands lie at or near their edges, and where its own levels pointed to a narrower gap. So a place that symmetry doesn't fix is usually taken from those bands, and is only rough.", "Real 4f levels can lie within the gap, and absorb light below it.", "Coordinates of k are in the reciprocal axes of the conventional cell.", "The remaining notes are on the crystal's structure and ground state.", "Ho and Er are calculated as trivalent, with their 4f electrons held in the core, so those moments and levels are left out. Their PAW files are pslibrary's, regenerated with an added f projector that was set by agreement with VASP."], "structure": {"cell": {"a": 6.829, "b": 11.83, "c": 6.993, "beta": 109}, "sites": [["Na", "2a", 0, 0, 0], ["Na", "4g", 0, 0.3333, 0], ["Ho", "4h", 0, 0.1666, 0.5], ["Er", "2d", 0, 0.5, 0.5], ["S", "4i", 0.2434, 0, 0.7269], ["S", "8j", 0.2418, 0.3339, 0.7269]], "relaxed_in": "r²SCAN", "starting_structure": "a calculated one from the Alexandria database"}, "values": {"band_gap_eV": 3.23, "gap_type": "indirect", "valence_top_at": "Γ", "conduction_bottom_at": "zone-boundary point k = (0.5, 0.5, −0.5)", "least_direct_gap_eV": 3.64, "least_direct_gap_at": "near k = (0, 0.86, 0.01)"}, "ground_state": {"method": "r²SCAN", "program": "our DFT code", "energy_above_hull_meV_per_atom": 0, "band_gap_eV": 2.69, "magnetic_order_without_4f_moments": "none"}, "run_times": {"this_property": ["Our DFT code, HSE06 single point with band energies (12 atoms, 36 k-points, bands at 4 k-points): 1.8 min on 16 vCPUs (Intel Xeon)."]}}